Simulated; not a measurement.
{"formula": "FrNaH2", "space_group": "P4/nmm", "property": "spin–orbit splittings at the band edges", "method": {"name": "r²SCAN with spin–orbit coupling", "program": "dft", "known_error": "In our tests on 11 semiconductors with no atom heavier than tellurium, r²SCAN's split-off energies were typically 5% under the measured ones (in Carrier and Wei, arXiv:cond-mat/0403409), while its gaps are usually too narrow, and its spin splittings have had only one test against measurement (Sakano et al., arXiv:1205.3005)."}, "notes": ["The bands, and so the gap, were made self-consistent with spin–orbit coupling, with no atom moved.", "The crystal has an inversion, which with time reversal keeps every level twofold, so no band's spins are split.", "Coordinates of k are in the reciprocal axes of the conventional cell.", "The remaining notes are on the crystal's structure and ground state.", "Nearly all the compounds of Fr from which the hull is built are copies of like elements' compounds, so a missing competing phase is likelier than usual.", "The gap in r²SCAN is typically 20 to 30% too narrow, by our tests."], "structure": {"origin_choice": 2, "cell": {"a": 4.552, "c": 9.042}, "sites": [["Fr", "2c", 0.25, 0.25, 0.3192], ["Na", "2c", 0.25, 0.25, 0.9213], ["H", "2a", 0.75, 0.25, 0], ["H", "2c", 0.25, 0.25, 0.6714]], "relaxed_in": "r²SCAN", "starting_structure": "a guess, made by putting other elements into another crystal's structure, with its cell estimated from like compounds, by learned potentials and a fit to DFT's volumes"}, "values": {"r²SCAN_gap_without_the_coupling_eV": 3.01, "r²SCAN_gap_with_the_coupling_eV": 3.01, "valence_top_at": "Z", "conduction_bottom_at": "near k = (0.47, 0, 0)", "valence_spin_splitting_meV": 0, "valence_spin_splitting_coefficient_α_eV_Å": 0, "conduction_spin_splitting_meV": 0, "conduction_spin_splitting_coefficient_α_eV_Å": 0}, "ground_state": {"method": "r²SCAN", "program": "dft", "energy_above_hull_meV_per_atom": 3, "magnetic_order": "none"}, "notes_on_the_results": {"notes": ["Without the coupling, neither edge is a threefold level that lies clear of the other bands, so no split-off energy is given."]}, "run_times": {"this_property": ["r²SCAN+SOC single point with band energies (8 atoms, 75 k-points, with a search for the band edges over many further k-points): 59 s on 16 vCPUs (Intel Xeon)."]}}